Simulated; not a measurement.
{"formula": "K2CaZr(C2O4)4·8H2O", "space_group": "I-4", "property": "orbital make-up of the electronic states", "method": {"name": "r²SCAN+rVV10, with Löwdin's projections of the states", "program": "our DFT code", "known_error": "In our tests on 61 crystals, our DFT code and VASP agreed within 0.05 eV on a centre and 1 point on a share nine times in ten, but another choice of orbitals often changes a share by 10 to 60% of itself, and typically moves a centre by 0.1 eV, or by 0.3 for an early metal's d and 0.7 for a metal's p."}, "notes": ["Our DFT code projects the states on free atoms' orbitals, made orthogonal by Löwdin's method, and our own script averages over energy, so counts and shares are approximate.", "A shell's centre is the mean energy of the middle 80% of its filled states, over all its element's atoms, and its marks are the means around their 10% and 90% points. Its count includes its share of the bonds, so a formally empty shell has one too.", "Energies are from the valence-band top, and states are counted down to −12 eV, or −17 for K 3p. A shell may have gaps between its marks, so its centre is a mean and needn't be a level. Weight in a distant band can pull a mark far out, and the centre too.", "The shares of the highest filled and the lowest empty state are means over any states that are degenerate with them. Those within 0.3 eV can differ, since a flatter band nearby can outweigh that state.", "The rest of the states lies in shells that aren't named, such as most elements' outer s, or in no orbital, as between the atoms. Most metals' empty p shells aren't projected on, so their neighbours' counts and shares take in part of that weight.", "The empty d shell of Ca is projected on for the shares, and not for the counts.", "The d shell of Ca is wide enough to take in part of the neighbours' states, so its weight in the filled states can be too high.", "The remaining notes are on the crystal's structure and ground state.", "The gap in r²SCAN+rVV10 is typically 20 to 30% too narrow, by our tests."], "caution": "Some of these results are doubtful; see the notes after them.", "values": {"filled_shells": {"K 3p": {"electrons_per_atom": 6.0, "centre_eV": -10.19, "lower_mark_eV": -10.5, "upper_mark_eV": -10.0}, "Zr 4d": {"electrons_per_atom": 1.7, "centre_eV": -4.22, "lower_mark_eV": -7.4, "upper_mark_eV": -1.0}, "H 1s": {"electrons_per_atom": 0.4, "centre_eV": -6.07, "lower_mark_eV": -6.9, "upper_mark_eV": -3.1}, "C 2p": {"electrons_per_atom": 1.9, "centre_eV": -6.22, "lower_mark_eV": -10.6, "upper_mark_eV": -2.6}, "O 2p": {"electrons_per_atom": 4.8, "centre_eV": -3.01, "lower_mark_eV": -6.8, "upper_mark_eV": -0.5}}, "shares_within_0.3_eV_of_the_valence_band_top_percent": {"O 2p": 82, "C 2p": 9, "Ca 3d": 1, "the rest": 8}, "shares_within_0.3_eV_of_the_conduction_band_bottom_percent": {"C 2p": 38, "O 2p": 30, "Zr 4d": 29, "Ca 3d": 1, "the rest": 2}, "shares_of_the_highest_filled_state_percent": {"O 2p": 82, "C 2p": 9, "the rest": 8}, "shares_of_the_lowest_empty_state_percent": {"C 2p": 39, "Zr 4d": 29, "O 2p": 28, "Ca 3d": 2, "the rest": 2}}, "structure": {"cell": {"a": 11.293, "c": 8.663}, "sites": [["K", "2a", 0, 0, 0], ["K", "2c", 0, 0.5, 0.25], ["Ca", "2b", 0, 0, 0.5], ["Zr", "2d", 0, 0.5, 0.75], ["H", "8g", 0.0921, 0.2589, 0.9904], ["H", "8g", 0.0913, 0.7543, 0.2624], ["H", "8g", 0.1689, 0.2502, 0.139], ["H", "8g", 0.1682, 0.7488, 0.1125], ["C", "8g", 0.0016, 0.7219, 0.5467], ["C", "8g", 0.0073, 0.2314, 0.7122], ["O", "8g", 0.0067, 0.6102, 0.5368], ["O", "8g", 0.0037, 0.7938, 0.4389], ["O", "8g", 0.0052, 0.3129, 0.8154], ["O", "8g", 0.0159, 0.1244, 0.7342], ["O", "8g", 0.1484, 0.2082, 0.0436], ["O", "8g", 0.147, 0.7048, 0.206]], "relaxed_in": "r²SCAN+rVV10", "starting_structure": "a calculated one from the Materials Project"}, "ground_state": {"method": "r²SCAN+rVV10", "program": "our DFT code", "energy_above_hull_meV_per_atom": 35, "magnetic_order": "none"}, "notes_on_the_results": {"notes": ["What a shell has below the lowest energy that is counted, as in the 2s bands of N, O and F, is left out, so its count can be short. That limit may run through a band here, so the marks and centres of C 2p may depend on it.", "The highest energy at which K 3p holds most of the states is −9.92 eV, and the next band begins 2.25 eV above that."]}, "run_times": {"this_property": ["Our DFT code, r²SCAN+rVV10 single point with density of states, 2 runs (52 atoms, 4×4×4 k-mesh, 8×8×8 k-mesh for the density of states): 2.1 to 2.3 min each on 16 vCPUs (AMD EPYC).", "Of these, the runs added for the analysis of the shells (methods run: r²SCAN+rVV10) used 33 vCPU-minutes.", "Of these, the runs added for the analysis of the band edges (methods run: r²SCAN+rVV10) used 37 vCPU-minutes.", "A calculation may also rest on runs that weren't added for it."]}}